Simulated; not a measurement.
{"title": "On α-AlF₃(01-12) with one added AlF₃ unit, SiF₂Cl₂ hands one Cl to one Al atom, and leaves with one of the surface's halogen atoms", "sort": "barrier of a ligand exchange", "process": "A model of a step in thermal atomic layer etching. Materials and reagents are varied systematically, so this pair needn't be a known or workable etch.", "equation": "F* + SiF₂Cl₂ → Cl* + SiF₃Cl", "notation": "A star marks what is bound to the surface. Each gas is the one written molecule, though some would condense or form dimers, as those of Al and Ga do strongly.", "surface": "α-AlF₃(01-12) with one added AlF₃ unit. The reacting atom is the added Al. It starts with 5 F as neighbours, of which 1 F is terminal. Only paths that hand the ligand to that atom were searched.", "series": [{"series": "On fluorides and fluorinated surfaces, SiF₂Cl₂ hands one Cl to a metal atom, and leaves with one of the surface's halogen atoms", "what_changes": "the surface", "here": "α-AlF₃(01-12) with one added AlF₃ unit"}, {"series": "On surfaces of AlF₃, SiF₂Cl₂ hands one Cl to a metal atom, and leaves with one of the surface's halogen atoms", "what_changes": "the face or the site", "here": "α-AlF₃(01-12) with one added AlF₃ unit"}, {"series": "On α-AlF₃(01-12) with one added AlF₃ unit, a reagent hands one Cl to one Al atom, and leaves with one of the surface's halogen atoms", "what_changes": "the reagent", "here": "SiF₂Cl₂"}, {"series": "On α-AlF₃(01-12) with one added AlF₃ unit, a compound of Si hands one Cl to one Al atom, and leaves with one of the surface's halogen atoms", "what_changes": "the ligands that stay", "here": "SiF₂Cl₂"}], "method": {"slab": "The slab was cut from the crystal, at r²SCAN+rVV10's lattice, as a stoichiometric and nonpolar one whose ending the learned potential PET-MAD chose. Both its sides were relaxed in r²SCAN+rVV10 before its lowest atoms were held. One formula unit was then put on top, in the lowest place that the potential found, as a model of a rough surface. For this record DFT relaxed all but the 56 held atoms of the slab's 196 (Al₄₉F₁₄₇), in a periodic cell of 13.87 by 13.87 Å at 88° (1.92 nm²) that is 30 Å high.", "dft": "Plane-wave PAW DFT, with a cutoff of 570 eV (around which the plane waves fade out), the Γ point alone, Gaussian smearing of 0.02 eV and a dipole correction. Each gas is one molecule in a box, at the same cutoff. Structures were converged on r²SCAN+rVV10's own forces, to 0.03 eV/Å unless a doubt says otherwise, by our optimiser, in which a learned potential only chooses the next point. Each energy is then a single point with a search for lower electronic states, magnetic ones included. The values in HSE06-D3(BJ), rev-vdW-DF2, RPBE and ωB97M-V are such single points on r²SCAN+rVV10's structures, and not those methods' own minima or saddles. RPBE has no dispersion term, so can put a state that dispersion binds, as it does a large adsorbed molecule, far too high.", "search": "Paths were searched with the potential PET-MAD (PET-MAD-S 1.6, learned from r²SCAN without spin), with D3(BJ) added. From 30 choices of reacting atoms it relaxed 396 poses with the bonds half made, tried to climb from 60 of them to saddles, and drove the bonds from 30 other starts, and found 56 paths, repeats included. The choices were of these sorts: Si goes to a terminal F of the same Al atom; Si goes to a bridging F of the same Al atom; Si goes to a bridging F that isn't bonded to that Al atom. 6 of the lowest paths were then tried in the DFT run that was kept. Each saddle has a negative curvature in DFT, and was followed down on both sides. A lower path, or another reaction altogether, may exist. Any barrier between the gas and the path's start wasn't searched for in DFT. Where a path's products lie above its saddle, it was ranked mostly by their energy in the potential. The chosen path began with the reagent's centre already on the anion, so DFT also sought the way there, by drawing that bond apart. The given path starts with the steps that it found. The potential also searched for deeper bound states, from about 30 starts in which the ligand had already passed. In r²SCAN+rVV10, none had a rise to the products over 0.1 eV above the path's largest.", "zero_point_terms": "They are harmonic, from the vibrations of 12 atoms at and around the reacting bonds, with all the others held.", "warnings": "The optimiser's points go through the program's interface for dynamics, which can warn of a trajectory's energy whenever the search jumps to an unrelated structure. A real change of electronic state at a given structure shows against its single point, and is then listed as a doubt."}, "known_errors": ["This sort missed our check against the temperatures at which chlorosilanes begin to exchange Cl for F on fluoride powders, which tests only an order. Over 14 cases, the path's highest point over the free reagent in r²SCAN+rVV10 put 16 of 22 like pairs (73%) in the measured order, where the mark was 75% and chance gives 50%. No other reagent or sort of surface was tested. Si(CH₃)₄, which doesn't react, lay above SiCl₄ on 5 of the 5 fluorides that have both values, where the mark was 5 of 6. No single step's measured barrier was found.", "A search with twice the effort and another seed led DFT to a highest saddle or a product over 0.1 eV lower in 8 of 28 repeated cases (by up to 1.19 eV), and to another sort of outcome in 3. On bare oxides alone, it found a lower one in 4 of 7. A finer k-mesh changed 14 cases' energies by 0.003 eV on average (0.4% of their mean size), and by at most 0.01.", "Molecules and crystals passed our check of the changes between like cases, against measured or tabulated enthalpies, which include the vibrations that these energies lack. r²SCAN+rVV10's mean errors, with their shares of the enthalpies' mean size, were 0.17 eV (5%) for 19 sublimations of halides, 0.10 eV (9%) for 13 gaseous dimers and adducts, 0.31 eV (33%) for 9 gas reactions that each exchange two to four F for Cl (half of it from InF₃ alone) and 0.33 eV (35%) for 4 reactions that form gaseous acetylacetonates. In the first two groups its values mostly lie above the enthalpies. On r²SCAN+rVV10's structures the four shares were 4, 8, 50 and 52% in HSE06-D3(BJ); 11, 10, 39 and 46% in rev-vdW-DF2; 43, 42, 41 and 53% in RPBE; 4, 5, 35 and 24% in ωB97M-V.", "Energies are electronic ones, extrapolated to no smearing, with no zero-point, thermal or entropy terms and no spin–orbit coupling. They hold for this slab and coverage, and the slab's size wasn't varied for this case."], "doubts": ["Some of these results are doubtful; see the notes after them."], "reacting_bonds": {"site_and_mechanism": "Si goes to a bridging F of the same Al atom", "bonds_to_form": ["Cl200–Al193", "Si197–F183"], "bonds_to_break": ["Si197–Cl200"], "bonds_free_to_break_or_stay": ["F183–Al193"]}, "outcome": "Two saddles were found on the path. The step's largest rise is from the adsorbed complex to the products apart.", "values": [{"quantity": "barrier", "definition": "The energy of saddle 1 less that of the adsorbed complex. It's the path's largest rise from a minimum to a later saddle. The path itself starts 0.83 eV above the latter, and no barrier between those two was calculated. Each method takes its own largest such value, among the sound states that it calculated, so in HSE06-D3(BJ), rev-vdW-DF2, RPBE and ωB97M-V it's from the adsorbed complex to saddle 2.", "eV": {"r²SCAN+rVV10": 1.46, "HSE06-D3(BJ)": 1.49, "rev-vdW-DF2": 1.37, "RPBE": 1.47, "ωB97M-V": 1.46}, "agreement": "The slab's 4 methods with dispersion span 0.12 eV, or 8% of r²SCAN+rVV10's value.", "zero_point_term_to_add_eV": {"r²SCAN+rVV10": -0.01}}, {"quantity": "saddle's energy from the gas", "definition": "The energy of saddle 1 less that of the reactants apart. It's negative where the saddle lies below the gas's level. Each method takes its own largest such value, among the sound states that it calculated, so in HSE06-D3(BJ), rev-vdW-DF2, RPBE and ωB97M-V it's from the reactants apart to saddle 2.", "eV": {"r²SCAN+rVV10": 0.34, "HSE06-D3(BJ)": 0.48, "rev-vdW-DF2": 0.49, "RPBE": 1.4, "ωB97M-V": 0.38}, "agreement": "The slab's 4 methods with dispersion agree on the sign, and span 0.15 eV, or 44% of r²SCAN+rVV10's value. RPBE, without dispersion, has the same sign as r²SCAN+rVV10.", "zero_point_term_to_add_eV": {"r²SCAN+rVV10": 0.01}}, {"quantity": "reverse barrier", "definition": "The energy of saddle 1 less that of the path's end. It's the largest such rise on the way back from the path's end. Each method takes its own largest such value, among the sound states that it calculated, so in HSE06-D3(BJ), rev-vdW-DF2, RPBE and ωB97M-V it's from the path's end to saddle 2.", "eV": {"r²SCAN+rVV10": 0.44, "HSE06-D3(BJ)": 0.48, "rev-vdW-DF2": 0.45, "RPBE": 0.76, "ωB97M-V": 0.46}, "agreement": "The slab's 4 methods with dispersion span 0.04 eV, or 9% of r²SCAN+rVV10's value.", "zero_point_term_to_add_eV": {"r²SCAN+rVV10": -0.01}}, {"quantity": "largest rise", "definition": "Each method's own largest rise from one state to a later one, between the reactants and the products, among the states that it calculated. In r²SCAN+rVV10 it's from the adsorbed complex to the products apart.", "eV": {"r²SCAN+rVV10": 1.85, "HSE06-D3(BJ)": 1.66, "rev-vdW-DF2": 1.46, "RPBE": 1.47, "ωB97M-V": 1.76}, "agreement": "The slab's 4 methods with dispersion span 0.39 eV, or 21% of r²SCAN+rVV10's value.", "zero_point_term_to_add_eV": {"r²SCAN+rVV10": -0.03}}, {"quantity": "adsorption energy", "definition": "The energy of the adsorbed complex less that of the reactants apart. It's negative where the gas binds, before it reacts. Only places near the reacting sites were searched.", "eV": {"r²SCAN+rVV10": -1.12, "HSE06-D3(BJ)": -1.0, "rev-vdW-DF2": -0.87, "RPBE": -0.08, "ωB97M-V": -1.08}, "agreement": "The slab's 4 methods with dispersion agree on the sign, and span 0.25 eV, or 22% of r²SCAN+rVV10's value. RPBE, without dispersion, has the same sign as r²SCAN+rVV10.", "zero_point_term_to_add_eV": {"r²SCAN+rVV10": 0.02}}, {"quantity": "reaction energy", "definition": "The energy of the products apart less that of the reactants apart. It's negative where the step releases energy. The surface after was relaxed from this path's end, and may not be in its lowest form.", "eV": {"r²SCAN+rVV10": 0.73, "HSE06-D3(BJ)": 0.65, "rev-vdW-DF2": 0.59, "RPBE": 0.36, "ωB97M-V": 0.68}, "agreement": "The slab's 4 methods with dispersion agree on the sign, and span 0.14 eV, or 19% of r²SCAN+rVV10's value. RPBE, without dispersion, has the same sign as r²SCAN+rVV10.", "zero_point_term_to_add_eV": {"r²SCAN+rVV10": 0.0}}, {"quantity": "reaction energy before anything leaves", "definition": "The energy of the path's end less that of the reactants apart.", "eV": {"r²SCAN+rVV10": -0.1, "HSE06-D3(BJ)": 0.0, "rev-vdW-DF2": 0.05, "RPBE": 0.64, "ωB97M-V": -0.08}, "agreement": "The slab's 4 methods with dispersion disagree on the sign, and span 0.15 eV. RPBE, without dispersion, has the opposite sign to r²SCAN+rVV10.", "zero_point_term_to_add_eV": {"r²SCAN+rVV10": 0.02}}, {"quantity": "desorption energy of what leaves", "definition": "The energy of the products apart less that of the path's end. It includes the surface's relaxation afterwards, and no barrier to it was searched for.", "eV": {"r²SCAN+rVV10": 0.83, "HSE06-D3(BJ)": 0.65, "rev-vdW-DF2": 0.54, "RPBE": -0.28, "ωB97M-V": 0.76}, "agreement": "The slab's 4 methods with dispersion agree on the sign, and span 0.29 eV, or 35% of r²SCAN+rVV10's value. RPBE, without dispersion, has the opposite sign to r²SCAN+rVV10.", "zero_point_term_to_add_eV": {"r²SCAN+rVV10": -0.03}}, {"quantity": "reaction energy once the surface has settled", "definition": "The same equation's energy, with the surface after in the lowest form that a separate search found for the ligand on that atom. It was relaxed by DFT, at a cutoff of 570 eV throughout, and no path to it was calculated. This record's doubts don't cover that form.", "eV": {"r²SCAN+rVV10": -0.24, "rev-vdW-DF2": -0.19, "RPBE": -0.17, "HSE06-D3(BJ)": -0.25, "ωB97M-V": -0.26}, "agreement": "The slab's 4 methods with dispersion agree on the sign, and span 0.07 eV, or 29% of r²SCAN+rVV10's value. RPBE, without dispersion, has the same sign as r²SCAN+rVV10."}], "rate_constants": {"about": "log₁₀ of rates in s⁻¹ over one saddle at one site, by harmonic transition-state theory. Each takes its method's energies, and r²SCAN+rVV10's quantum vibrations of the atoms that the zero-point terms cover, with those under 50 cm⁻¹ raised to that. The spread is that of the methods with dispersion. It isn't the whole error, since tunnelling, other paths, anharmonic motion and the other atoms' entropy are left out. None is given where a barrier is too low for the theory, or from a molecule that the method binds by under 3kT. They haven't been checked against measurements, and aren't rates of growth or etching.", "tables": [{"of": "From the gas over saddle 1. It's for a free site and an ideal gas at 1 Torr, and holds while adsorbed molecules mostly desorb again. None is given where they would mostly fill the site. The products lie above this saddle, so the whole step can be far slower. In rev-vdW-DF2 and RPBE another of the path's rises is larger, so there the step can be slower than this.", "rates": [{"celsius": 150, "log10_per_second": {"r²SCAN+rVV10": null, "HSE06-D3(BJ)": -5.7, "rev-vdW-DF2": -5.4, "RPBE": -15.3, "ωB97M-V": null}}, {"celsius": 250, "log10_per_second": {"r²SCAN+rVV10": -3.3, "HSE06-D3(BJ)": -4.4, "rev-vdW-DF2": -4.2, "RPBE": -12.2, "ωB97M-V": -3.3}, "spread_in_decades": 1.1}, {"celsius": 350, "log10_per_second": {"r²SCAN+rVV10": -2.6, "HSE06-D3(BJ)": -3.6, "rev-vdW-DF2": -3.4, "RPBE": -10.1, "ωB97M-V": -2.6}, "spread_in_decades": 1.0}]}, {"of": "From the adsorbed complex over saddle 1. The molecule can desorb instead, so this doesn't rank gases by how readily they react. The products lie above this saddle, so the whole step can be far slower. In rev-vdW-DF2 another of the path's rises is larger, so there the step can be slower than this.", "rates": [{"celsius": 150, "log10_per_second": {"r²SCAN+rVV10": -4.8, "HSE06-D3(BJ)": -4.7, "rev-vdW-DF2": -2.9, "RPBE": null, "ωB97M-V": -4.3}, "spread_in_decades": 1.9}, {"celsius": 250, "log10_per_second": {"r²SCAN+rVV10": -1.4, "HSE06-D3(BJ)": -1.4, "rev-vdW-DF2": 0.1, "RPBE": null, "ωB97M-V": -1.1}, "spread_in_decades": 1.5}, {"celsius": 350, "log10_per_second": {"r²SCAN+rVV10": 0.8, "HSE06-D3(BJ)": 0.9, "rev-vdW-DF2": 2.1, "RPBE": null, "ωB97M-V": 1.1}, "spread_in_decades": 1.3}]}, {"of": "Backwards from the path's end over saddle 1. The molecule can desorb instead, so this doesn't rank gases by how readily they react. In rev-vdW-DF2 another of the path's rises is larger, so there the step can be slower than this.", "rates": [{"celsius": 150, "log10_per_second": {"r²SCAN+rVV10": 6.5, "HSE06-D3(BJ)": 6.4, "rev-vdW-DF2": 7.2, "RPBE": null, "ωB97M-V": 6.7}, "spread_in_decades": 0.8}, {"celsius": 250, "log10_per_second": {"r²SCAN+rVV10": 7.5, "HSE06-D3(BJ)": 7.4, "rev-vdW-DF2": 8.0, "RPBE": null, "ωB97M-V": 7.6}, "spread_in_decades": 0.6}, {"celsius": 350, "log10_per_second": {"r²SCAN+rVV10": 8.2, "HSE06-D3(BJ)": 8.1, "rev-vdW-DF2": 8.6, "RPBE": null, "ωB97M-V": 8.3}, "spread_in_decades": 0.5}]}]}, "states": {"about": "All of these are r²SCAN+rVV10's, unless a key names another method. An atom's number is its place in the cell, and a bonded neighbour is any atom within about 1.3 times the sum of the covalent radii, which at a saddle can be a mere contact. Energies count from the surface before the step, with any arriving gas far away. An imaginary wavenumber is from DFT's curvature along a direction that the optimiser's model gave, so its size is a lower limit. A slab's gap and edges are those of the whole thin slab at its k-points, surface states and underside included, so they aren't the material's own. Where a molecule has no bound empty level, its LUMO is a state of its box. The dipole is the whole cell's, and is positive where its positive end is on top.", "in_order": [{"state": "the surface before the step", "is": "a minimum", "lengths_Å": {"F183–Al193": 1.85}, "bonded_neighbours_Å": {"F183": "Al45 1.80, Al193 1.85", "Al193": "F195 1.63, F181 1.83, F196 1.84, F194 1.84, F183 1.85"}, "bader_charges_e": {"F183": -0.89, "Al193": 2.64}, "gap_eV": {"r²SCAN+rVV10": 6.67, "HSE06-D3(BJ)": 8.11}, "band_edges_from_the_vacuum_eV": {"r²SCAN+rVV10": {"highest_filled": -9.94, "lowest_empty": -3.27}, "HSE06-D3(BJ)": {"highest_filled": -11.13, "lowest_empty": -3.02}}, "dipole_e_Å": 0.18}, {"state": "the arriving gas", "is": "a molecule of SiCl₂F₂", "lengths_Å": {"Si197–Cl200": 2.01}, "bonded_neighbours_Å": {"Si197": "F198 1.57, F199 1.57, Cl201 2.01, Cl200 2.01", "Cl200": "Si197 2.01"}, "bader_charges_e": {"Si197": 3.23, "Cl200": -0.76}, "homo_lumo_gap_eV": {"r²SCAN+rVV10": 8.04, "HSE06-D3(BJ)": 8.62}}, {"state": "the adsorbed complex", "is": "a minimum off the path, the lowest that was found with the gas whole, which may lie at another site", "energy_eV": -1.12, "lengths_Å": {"Si197–Cl200": 1.98, "F198–Al42": 1.91, "Si197–Al42": 3.53}, "bonded_neighbours_Å": {"Al42": "F167 1.77, F166 1.78, F168 1.78, F164 1.78, F165 1.81, F198 1.91", "Si197": "F199 1.56, F198 1.64, Cl201 1.98, Cl200 1.98", "F198": "Si197 1.64, Al42 1.91", "Cl200": "Si197 1.98"}, "bader_charges_e": {"Al42": 2.66, "Si197": 3.23, "F198": -0.9, "Cl200": -0.73, "sum over the atoms from the gas": 0.02}, "gap_eV": {"r²SCAN+rVV10": 6.53, "HSE06-D3(BJ)": 7.49}, "dipole_e_Å": 0.72, "other_bonds_since_the_reactants": "Al42–F198 formed"}, {"state": "the path's start", "is": "a minimum", "energy_eV": -0.29, "lengths_Å": {"Cl200–Al193": 4.36, "Si197–F183": 3.03, "Si197–Cl200": 1.95, "F183–Al193": 1.65}, "other_bonds_since_the_reactants": "Al44–Cl201 and Al45–F199 formed, and Al45–F183 and Al193–F196 parted"}, {"state": "saddle 1", "is": "a saddle", "energy_eV": 0.34, "lengths_Å": {"Cl200–Al193": 2.87, "Si197–F183": 1.92, "Si197–Cl200": 2.07, "F183–Al193": 1.74}, "angles_deg": {"Si197–Cl200–Al193": 83, "F183–Al193–Cl200": 63, "Cl200–Si197–F183": 81, "Al193–F183–Si197": 131}, "imaginary_wavenumber_per_cm": 55, "bonded_neighbours_Å": {"F183": "Al193 1.74, Si197 1.92", "Al193": "F195 1.62, F183 1.74, F181 1.74, F194 1.74", "Si197": "F198 1.56, F199 1.73, F183 1.92, Cl201 2.04, Cl200 2.07", "Cl200": "Si197 2.07"}, "bader_charges_e": {"F183": -0.89, "Al193": 2.63, "Si197": 3.22, "Cl200": -0.72}, "gap_eV": {"r²SCAN+rVV10": 6.07, "HSE06-D3(BJ)": 7.0}, "dipole_e_Å": 0.53, "other_bonds_since_the_reactants": "Al45–F199 formed, and Al45–F183 and Al193–F196 parted"}, {"state": "intermediate 1", "is": "a minimum", "energy_eV": 0.3, "lengths_Å": {"Cl200–Al193": 2.46, "Si197–F183": 1.78, "Si197–Cl200": 2.16, "F183–Al193": 1.81}, "other_bonds_since_the_reactants": "Al45–F199 formed, and Al45–F183 and Al193–F196 parted"}, {"state": "saddle 2", "is": "a saddle", "energy_eV": 0.34, "lengths_Å": {"Cl200–Al193": 2.42, "Si197–F183": 1.7, "Si197–Cl200": 2.23, "F183–Al193": 1.84}, "angles_deg": {"Si197–Cl200–Al193": 85, "F183–Al193–Cl200": 71, "Cl200–Si197–F183": 79, "Al193–F183–Si197": 125}, "imaginary_wavenumber_per_cm": 31, "bonded_neighbours_Å": {"F183": "Si197 1.70, Al193 1.84", "Al193": "F195 1.63, F181 1.74, F194 1.79, F183 1.84, Cl200 2.42", "Si197": "F198 1.56, F183 1.70, F199 1.79, Cl201 1.99, Cl200 2.23", "Cl200": "Si197 2.23, Al193 2.42"}, "bader_charges_e": {"F183": -0.9, "Al193": 2.62, "Si197": 3.24, "Cl200": -0.75}, "gap_eV": {"r²SCAN+rVV10": 6.49, "HSE06-D3(BJ)": 7.49}, "dipole_e_Å": 0.69, "other_bonds_since_the_reactants": "Al45–F199 formed, and Al45–F183 and Al193–F196 parted"}, {"state": "the path's end", "is": "a minimum", "energy_eV": -0.1, "lengths_Å": {"Cl200–Al193": 2.08, "Si197–F183": 1.55, "Si197–Cl200": 3.61, "F183–Al193": 2.98}, "bonded_neighbours_Å": {"F183": "Si197 1.55", "Al193": "F195 1.65, F194 1.76, F181 1.78, Cl200 2.08", "Si197": "F183 1.55, F198 1.55, F199 1.65, Cl201 1.97", "Cl200": "Al193 2.08"}, "bader_charges_e": {"F183": -0.85, "Al193": 2.59, "Si197": 3.31, "Cl200": -0.81}, "gap_eV": {"r²SCAN+rVV10": 5.97, "HSE06-D3(BJ)": 6.9}, "dipole_e_Å": 0.78, "other_bonds_since_the_reactants": "Al45–F199 formed, and Al45–F183 and Al193–F196 parted"}, {"state": "the surface after the step", "is": "a minimum", "lengths_Å": {"Cl200–Al193": 2.06}, "bonded_neighbours_Å": {"Al193": "F195 1.64, F194 1.76, F181 1.78, Cl200 2.06", "Cl200": "Al193 2.06"}, "bader_charges_e": {"Al193": 2.58, "Cl200": -0.81}, "gap_eV": {"r²SCAN+rVV10": 5.48, "HSE06-D3(BJ)": 6.37}, "band_edges_from_the_vacuum_eV": {"r²SCAN+rVV10": {"highest_filled": -8.94, "lowest_empty": -3.47}, "HSE06-D3(BJ)": {"highest_filled": -9.63, "lowest_empty": -3.26}}, "dipole_e_Å": 0.12, "other_bonds_since_the_reactants": "Al193–F196 parted"}, {"state": "the leaving gas", "is": "a molecule of SiClF₃", "lengths_Å": {"Si197–F183": 1.56}, "bonded_neighbours_Å": {"F183": "Si197 1.56", "Si197": "F199 1.56, F198 1.56, F183 1.56, Cl201 2.00"}, "bader_charges_e": {"F183": -0.85, "Si197": 3.32}, "homo_lumo_gap_eV": {"r²SCAN+rVV10": 8.65, "HSE06-D3(BJ)": 9.19}}]}, "structures": {"about": "Positions in Å of the reacting groups and the atoms that hold them, with the vacuum along +z. The minima and saddles are r²SCAN+rVV10's. The slab is periodic in its plane, so two bonded atoms may be printed a cell apart.", "the path's start": "Al44 0.65 7.36 14.60; Al45 0.61 3.81 14.79; F181 3.50 0.75 16.44; F183 1.61 2.20 17.91; Al193 2.14 0.68 17.55; F194 0.96 0.07 16.41; F195 2.48 -0.41 18.71; Si197 1.11 5.18 17.95; F198 0.13 4.82 19.09; F199 0.52 4.30 16.69; Cl200 3.00 4.88 18.33; Cl201 0.79 7.10 17.37", "saddle 1": "Al44 0.65 7.36 14.55; Al45 0.59 3.81 14.81; F181 3.42 0.84 16.46; F183 0.98 2.15 17.65; Al193 2.05 0.78 17.53; F194 0.98 0.02 16.38; F195 2.31 -0.12 18.85; Si197 1.32 3.97 18.14; F198 0.15 3.92 19.17; F199 0.46 4.11 16.65; Cl200 3.05 3.11 18.87; Cl201 1.96 5.91 17.99", "saddle 2": "Al44 0.63 7.38 14.53; Al45 0.56 3.84 14.82; F181 3.57 0.71 16.48; F183 1.43 2.26 17.12; Al193 2.24 0.67 17.60; F194 1.02 0.06 16.43; F195 2.31 -0.56 18.66; Si197 1.48 3.68 18.04; F198 0.25 3.62 19.00; F199 0.50 4.23 16.65; Cl200 2.84 2.36 19.21; Cl201 2.55 5.37 18.09", "the path's end": "Al44 0.63 7.39 14.53; Al45 0.58 3.82 14.77; F181 3.50 0.51 16.52; F183 2.02 2.55 17.55; Al193 2.32 -0.42 17.48; F194 0.97 0.02 16.44; F195 2.81 -1.98 17.32; Si197 0.78 3.34 18.04; F198 -0.45 2.43 18.26; F199 0.37 4.19 16.69; Cl200 1.99 0.24 19.43; Cl201 1.13 4.62 19.50"}, "notes_on_the_results": {"doubts": ["The path's start lies 0.83 eV above the adsorbed complex. No path up to it was converged, so a higher saddle may lie there.", "In the adsorbed complex, from which the barrier counts, the gas is bonded to Al42 and not to the reacting site. It binds there by 1.12 eV in r²SCAN+rVV10, so much of that value may be its release, and not the reaction's own barrier.", "This path leaves the surface 0.97 eV above its lowest form, so its reaction energy, and any rise to its products, overstate what the exchange has to cost."]}, "run_times": ["search for a molecule's low forms with the learned potential OrbMol-v2, 2 runs (5 atoms): 11 to 13 s each on 8 vCPUs (AMD EPYC).", "search for the step's paths with the learned potential PET-MAD and D3(BJ), 2 runs (201 atoms): 7,870 to 10,179 s each on 16 vCPUs (AMD EPYC, Intel Xeon).", "r²SCAN+rVV10 relaxation, with the learned potential PET-MAD choosing the steps, 15 runs (196 to 201 atoms): 73 to 257 s each on 16 vCPUs (AMD EPYC, AMD EPYC 9755, Intel Xeon, Intel Xeon 6975P-C, Intel Xeon Platinum 8259CL, Intel Xeon Platinum 8375C, Intel Xeon Platinum 8488C).", "r²SCAN+rVV10 single point, with a search for lower electronic states, 20 runs (196 to 201 atoms): 83 to 345 s each on 16 vCPUs (AMD EPYC, AMD EPYC 9755, Intel Xeon 6975P-C, Intel Xeon Platinum 8259CL).", "r²SCAN+rVV10 relaxation of a molecule in the DFT code, with the learned potential PET-MAD choosing the steps, 4 runs (5 atoms): 18 to 40 s each on 8 vCPUs (AMD EPYC, AMD EPYC 9755, Intel Xeon).", "r²SCAN+rVV10 single point of a molecule in the DFT code, with a search for lower electronic states, 6 runs (5 atoms): 27 to 66 s each on 8 vCPUs (AMD EPYC, AMD EPYC 9755, Intel Xeon).", "r²SCAN+rVV10 search for saddles and their ends in the DFT code, with the learned potential PET-MAD choosing the steps, 3 runs (201 atoms): 1,858 to 11,346 s each on 16 vCPUs (AMD EPYC, AMD EPYC 9755, Intel Xeon 6975P-C).", "search for the lowest product with the learned potential PET-MAD and D3(BJ) (201 atoms): 492 s on 16 vCPUs (Intel Xeon).", "rev-vdW-DF2 single point of a molecule in the DFT code, with a search for lower electronic states, 4 runs (5 atoms): 20 to 35 s each on 8 vCPUs (AMD EPYC, Intel Xeon).", "RPBE single point of a molecule in the DFT code, with a search for lower electronic states, 4 runs (5 atoms): 12 to 17 s each on 8 vCPUs (AMD EPYC).", "HSE06-D3(BJ) single point of a molecule in the DFT code, with a search for lower electronic states, 4 runs (5 atoms): 28 to 48 s each on 8 vCPUs (AMD EPYC, AMD EPYC 9755, Intel Xeon).", "ωB97M-V single point of a molecule in the DFT code, with a search for lower electronic states, 4 runs (5 atoms): 39 to 103 s each on 8 vCPUs (AMD EPYC, Intel Xeon).", "rev-vdW-DF2 single point, with a search for lower electronic states, 6 runs (196 to 201 atoms): 75 to 136 s each on 16 vCPUs (AMD EPYC, AMD EPYC 9755, Intel Xeon, Intel Xeon 6975P-C).", "RPBE single point, with a search for lower electronic states, 6 runs (196 to 201 atoms): 58 to 95 s each on 16 vCPUs (AMD EPYC, AMD EPYC 9755, Intel Xeon, Intel Xeon 6975P-C).", "HSE06-D3(BJ) single point, with a search for lower electronic states, 4 runs (196 atoms): 17 to 22 s each on one H200.", "ωB97M-V single point, with a search for lower electronic states, 3 runs (196 atoms): 37 to 52 s each on one H200.", "HSE06-D3(BJ) single point, with a search for lower electronic states, 2 runs (196 to 201 atoms): 18 to 20 s each on one H100.", "ωB97M-V single point, with a search for lower electronic states, 3 runs (196 to 201 atoms): 42 to 44 s each on one H100.", "r²SCAN+rVV10 force constants by finite differences in the DFT code, 9 runs (196 to 201 atoms): 491 to 3,801 s each on 16 vCPUs (AMD EPYC, AMD EPYC 9755, Intel Xeon 6975P-C, Intel Xeon Platinum 8259CL, Intel Xeon Platinum 8488C).", "r²SCAN+rVV10 force constants by finite differences in the DFT code, 2 runs (5 atoms): 116 to 117 s each on 8 vCPUs (Intel Xeon).", "rev-vdW-DF2 single points on 5 structures in the DFT code, with a search for lower electronic states (201 atoms): 749 s on 16 vCPUs (AMD EPYC 9755).", "RPBE single points on 5 structures in the DFT code, with a search for lower electronic states (201 atoms): 661 s on 16 vCPUs (Intel Xeon 6975P-C).", "HSE06-D3(BJ) single points on 5 structures in the DFT code, with a search for lower electronic states (201 atoms): 121 s on one H100.", "ωB97M-V single points on 5 structures in the DFT code, with a search for lower electronic states (201 atoms): 261 s on one H100.", "search for bound states with the learned potential PET-MAD and D3(BJ) (201 atoms): 553 s on 16 vCPUs (Intel Xeon).", "search for low forms with the learned potential PET-MAD and D3(BJ) (196 atoms): 1,807 s on 16 vCPUs (Intel Xeon).", "r²SCAN+rVV10 relaxation of a molecule in the DFT code, with the learned potential OrbMol-v2 choosing the steps, 2 runs (5 atoms): 27 to 32 s each on 16 vCPUs (AMD EPYC)."]}